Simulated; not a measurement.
{"property": "migration barrier of a dopant or an impurity", "host": "InGaZnO4", "host_structure": "ordered crystalline", "guest": "Li", "defect": "interstitial Li", "charge": 1, "unpaired_electrons": 0, "choice_of_charge": "Only this charge was tried. It needn't be the stable one at a given Fermi level.", "definition": "The highest point of the lowest path that was found on which the guest can travel without end in at least one direction, counted from the defect's lowest form (a form is a relaxed local minimum), at a fixed charge and spin. As for diffusion in equilibrium, the path needn't pass through that form, though a guest that starts there has to get out of it first. The guest may take a host atom's site while that atom stays beside it (within 3.3 Å for the lowest form, unless the path has a lower one, and about 4.6 Å on the way, or 0.3 Å more in the larger cell). It leaves out the energy to form the defect, and any trapping at others.", "method": "Plane-wave PAW DFT in our DFT code, on the host's r²SCAN lattice, with the supercell fixed and all atoms free. Forms were relaxed from many starts and joined by climbing-image elastic bands, in r²SCAN at 420 eV, in 84 sites with one mean-value k-point. The search then went on from its low forms and hops in 252 sites with one mean-value k-point. In all it took 121 relaxations and 75 bands in r²SCAN. r²SCAN's barrier is from single points on the deciding structures, at 520 eV with 2×2×2 k-points. HSE06's adds to each of those the change from r²SCAN to HSE06 in the 84-site cell, where both relaxed the forms and the bands. HSE06 had no search of its own. The barrier has no spin polarisation. Single points at 420 eV, with the searches' k-points, then tested the lowest form and the highest saddle against r²SCAN's triplet and, if that lay under 2.5 eV above, against a start with opposite spins. Warnings about magnetism can come from those. A charged cell has a uniform background, and no correction, which would nearly cancel in a barrier. There is no zero-point, thermal, spin–orbit or added dispersion term.", "known_errors": "Against measured barriers of interstitials, r²SCAN missed 13 in covalent semiconductors, mostly silicon, by 0.11 eV on average (at worst 0.75 too low); 5 of H, Li and He in TiO₂, SnO₂ and In₂O₃ by 0.42 eV on average (at worst 1.15 too low); and 10 loosely measured ones, most in nitrides, by 0.43 eV on average (at worst 1.15 too low). HSE06 did about as well. None was of a halogen or in HfO₂, ZrO₂ or Al₂O₃, and a measured barrier can include trapping or be along a harder direction. The search can miss a lower form or path. A second one, with other random starts and twice the effort, moved 3 of 97 barriers by over 0.1 eV. VASP, on the same structures, came within 0.02 eV of 18 r²SCAN barriers of closed-shell defects in hosts with a gap, on average, and 0.11 at worst.", "migration_barrier_eV": {"r2SCAN": 0.35, "HSE06": 0.31}, "r2SCAN_barrier_is_for_travel": "along [0 1 0]", "directions": {"about": "These are r²SCAN's as relaxed, and those by extent count from form A. Directions and planes are in the conventional cell, and stand for their equivalents, which together may span more dimensions than one path does. All but the lowest had a lighter search, and so are upper bounds.", "r2SCAN_barriers_by_extent_of_travel_eV": {"along [0 1 0]": 0.35, "within the (0 0 1) plane": 0.53, "in all three dimensions": 2.68}}, "path": {"about": "Structures and energies here are r²SCAN's as relaxed, before the final single points, and energies count from form A. A letter stands for all of a form's copies by symmetry, and a hop may be taken either way. Up to five of the lowest forms are listed, with those on the path. Other atoms than those named may lie well off their sites.", "forms": {"A": {"r2SCAN_energy_eV": 0.0, "is": "Li between the sites. Nearest to the guest are 3 O at 1.93 to 1.98 Å, 2 Zn at 2.40 Å and 1 O at 2.41 Å."}, "B": {"r2SCAN_energy_eV": 0.03, "is": "Li between the sites. Nearest to the guest are 3 O at 1.93 to 1.96 Å, 2 O at 2.38 Å and 1 Zn at 2.38 Å."}, "C": {"r2SCAN_energy_eV": 0.06, "is": "Li between the sites. Nearest to the guest are 4 O at 1.78 to 1.90 Å."}, "D": {"r2SCAN_energy_eV": 0.09, "is": "Li between the sites. Nearest to the guest are 6 O at 2.05 Å, 4 Ga at 2.45 Å and at least 2 Zn at 2.49 Å."}, "E": {"r2SCAN_energy_eV": 0.2, "is": "Li between the sites. Nearest to the guest are 4 O at 1.75 to 1.88 Å."}}, "hops": [{"hop": 1, "between": ["C", "B"], "largest_moves": "Li by 1.9 Å", "r2SCAN_energies_along_it_eV": [0.06, 0.35, 0.27, 0.12, 0.03], "is_the_highest": true}], "a_sequence_of_hops_that_repeats": [1, 1], "at_the_highest_saddle": "Nearest to the guest are 3 O at 1.78 to 1.84 Å.", "r2SCAN_top_of_the_lowest_path_found_that_passes_through_A_as_relaxed_eV": 0.39}, "r2SCAN_as_relaxed_by_sites_in_the_supercell_eV": {"84": 0.4, "252": 0.35, "84, for the larger cell's form and saddle": 0.4}, "structures": {"about": "The cells are the host's r²SCAN ones. The atoms are those within 4.5 Å of the guest, in Å from it, as r²SCAN relaxed them. The saddle needn't lie beside the lowest form.", "space_group": "P2/m (10)", "conventional_cell_ang": [[5.758, 0.0, 0.0], [0.0, 3.296, 0.0], [-2.003, 0.0, 8.598]], "supercell_ang": [[7.76, 9.887, -8.598], [7.76, -9.887, -8.598], [-9.513, 9.887, -8.598]], "lowest_form": ["Li 0.00 0.00 0.00", "O 0.85 -1.57 0.74", "O 0.85 1.57 0.74", "O -1.87 0.00 0.63", "Zn 0.98 -1.75 -1.32", "Zn 0.98 1.76 -1.32", "O -1.03 -1.61 -1.47", "O -1.03 1.61 -1.48", "O 1.89 0.00 -1.55", "Ga -2.05 0.00 -1.38", "In 1.91 0.00 1.89", "In -1.04 -1.68 1.88", "In -1.04 1.69 1.88", "O -0.06 0.00 2.93", "O 3.78 0.00 0.67", "O -1.96 -3.28 0.66", "O -1.96 3.28 0.66", "Ga 3.76 0.00 -1.27", "O -2.01 0.00 -3.44", "Ga -1.95 -3.28 -1.28", "Ga -1.95 3.28 -1.28", "O 1.03 -1.66 -3.53", "O 1.03 1.67 -3.53", "In 1.86 -3.29 1.75", "In 1.86 3.29 1.75", "O -3.87 0.00 -1.59", "O 1.97 -3.36 -1.60", "O 1.97 3.36 -1.60", "Ga 1.92 0.00 -3.78", "In -3.90 0.00 1.76", "Zn -0.95 -1.64 -3.85", "Zn -0.96 1.64 -3.85", "O 2.84 -1.68 2.80", "O 2.84 1.68 2.80", "O -2.95 -1.64 2.80", "O -2.95 1.64 2.80", "O -0.04 -3.31 2.91", "O -0.04 3.31 2.91"], "highest_saddle": ["Li 0.00 0.00 0.00", "O -1.45 0.81 0.65", "O 1.56 -0.78 0.44", "O -0.33 -0.71 -1.67", "Zn -1.53 0.94 -1.47", "Ga 1.59 -0.83 -1.55", "In -0.62 -0.86 2.27", "O -1.41 -2.31 0.75", "O 0.52 0.88 2.65", "O 1.43 2.47 0.49", "Zn -1.38 -2.37 -1.26", "In -0.50 2.51 1.64", "In 2.43 0.85 1.63", "O 2.40 0.88 -1.68", "O -0.40 2.51 -1.73", "Ga 1.46 2.51 -1.46", "O 0.58 -2.53 2.70", "In 2.41 -2.42 1.59", "In -3.40 0.87 1.58", "O 2.43 -2.48 -1.67", "O -3.45 0.88 -1.62", "O -2.66 -0.77 2.82", "O 1.46 -0.80 -3.58", "Ga -0.39 -0.77 -3.90", "O -1.33 0.87 -3.67", "O 1.46 -4.08 0.49", "O -0.40 -4.03 -1.70", "In -0.47 -4.07 1.62", "O 3.35 -0.79 2.77", "O -2.42 2.49 2.76", "O -3.36 -2.42 -1.60", "O -4.35 -0.78 0.49", "O -1.47 4.15 0.63", "O 4.32 0.87 0.63", "In -3.40 -2.44 1.60"]}, "warnings_in_any_run_including_those_set_aside": {"cutoff_below_recommended": "The cutoff of 420 eV is below the recommended 500 eV.", "neb_end_point": "The last end point is at least 0.478 eV higher than another geometry on the same side of the energy maximum, so the barrier from this end point is underestimated.", "lost_moment": "An atom or the cell lost its initial magnetic moment."}, "run_times": ["a first look at one charge, with several r²SCAN relaxations side by side, in our DFT code (85 atoms): 150 s on 16 vCPUs (AMD EPYC).", "a stretch of the search, which is many r²SCAN relaxations and elastic bands, in our DFT code, 3 runs (85 to 253 atoms): 1,779 to 3,863 s each on 16 vCPUs (AMD EPYC).", "r²SCAN single point, in our DFT code, 2 runs (85 atoms): 21 to 24 s each on 16 vCPUs (AMD EPYC).", "r²SCAN single point, at the higher cutoff and on the finer mesh, in our DFT code, 5 runs (253 atoms): 275 to 370 s each on 16 vCPUs (AMD EPYC).", "relaxations in r²SCAN and then in HSE06, in our DFT code, 3 runs (85 atoms): 73 to 86 s each on 16 vCPUs (AMD EPYC).", "elastic bands in r²SCAN and then in HSE06, with their ends' relaxations, in our DFT code, 2 runs (85 atoms): 262 to 287 s each on 16 vCPUs (AMD EPYC).", "HSE06 single point, in our DFT code (85 atoms): 52 s on 16 vCPUs (AMD EPYC).", "r²SCAN single points that test a closed shell against spin-polarised states, in our DFT code, 3 runs (85 to 253 atoms): 49 to 425 s each on 16 vCPUs (AMD EPYC)."]}